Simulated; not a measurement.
{"formula": "LiGeTe2", "space_group": "P-1", "property": "relaxed structure and formation energy", "method": {"name": "r²SCAN+rVV10", "program": "dft", "known_error": "On compounds with a large volume per atom in our tests, it missed measured formation enthalpies by 0.06 eV per atom and volumes by 1.7% on average. Its competing phases and elements may have used any of our builds. Put on one zero, their energies agreed within 0.13 meV per atom in nine of ten, but about one magnetic run in fifty ended in another state."}, "notes": ["A learned potential took the relaxation's first steps, and DFT finished it. No distortion of lower symmetry was looked for, except any that an order of spins or orbitals brings, so the crystal may be unstable against one.", "The values with spin–orbit coupling rest on a further run, with no atom moved. All the others leave it out.", "The hull is built from a list of measured and predicted phases of these elements, in the same method. Most of those were relaxed by a learned potential and then loosely by DFT, which in a few left the potential's cell as it was.", "A label such as Li1 counts that element's sites, in the structure's order.", "The formation energy is relative to bcc Li, diamond Ge and trigonal Te.", "Our list of phases has no other structure of this formula, so none was compared.", "Without spin–orbit coupling, a narrow gap in r²SCAN+rVV10 of a compound of Sb, Te, Hg or Tl can be too wide as well as too narrow."], "caution": "Some of these results are doubtful; see the notes after them.", "values": {"formation_energy_eV_per_atom": -0.484, "energy_above_hull_meV_per_atom": 0, "cohesive_energy_eV_per_atom": 3.16, "band_gap_eV": 0.58, "gap_is_direct": false, "least_direct_gap_eV": 0.83, "density_g_per_cm3": 4.91, "volume_Å3_per_atom": 28.29, "magnetic_order": "none", "formation_energy_with_spin_orbit_eV_per_atom": -0.479, "band_gap_with_spin_orbit_eV": 0.54, "least_direct_gap_with_spin_orbit_eV": 0.79, "dimensions_of_bonding": 3, "is_polar": false, "nearest_neighbours_Å": {"Ge–Ge": 2.43, "Ge–Te": 2.52, "Li–Te": 2.94}, "neighbours": {"Li1 and Li4": "6 Te at 2.94 to 3.14 Å [LiTe₆ octahedron, angles 80 to 102°]", "Li2": "6 Te (2 at 3.02, 2 at 3.03 and 2 at 3.18 Å) [LiTe₆ octahedron, angles 78 to 102°]", "Li3": "6 Te (5 at 2.94 to 3.07 and 1 at 3.46 Å) [LiTe₆ octahedron, uneven bonds, angles 81 to 102°]", "Ge1, Ge2 and Ge3": "1 Ge at 2.43 to 2.44 Å and 3 Te at 2.52 to 2.65 Å [GeTe₃, with angles of 103 to 118°]", "Te1, Te3 and Te4": "1 Ge at 2.52 to 2.53 Å and 4 Li at 2.94 to 3.14 Å", "Te2 and Te5": "2 Ge at 2.62 to 2.65 Å (88 to 95° apart) and 2 Li at 3.01 to 3.08 Å", "Te6": "2 Ge at 2.61 and 2.62 Å (94° apart) and 2 Li at 3.18 and 3.46 Å"}, "shortest_distances_of_other_pairs_Å": {"Li–Ge": 3.51}, "lowest_mixture_of_other_formulas": [{"formula": "GeTe", "space_group": "R-3m", "share_of_atoms": 0.5, "formation_energy_eV_per_atom": -0.069, "structure_is_from": "Alexandria"}, {"formula": "Li2Te", "space_group": "Fm-3m", "share_of_atoms": 0.375, "formation_energy_eV_per_atom": -1.178, "structure_is_from": "the Materials Project"}, {"formula": "Te", "share_of_atoms": 0.125}], "energy_above_that_mixture_meV_per_atom": -7}, "measured": ["Measured on LiGeTe2 (triclinic): density 4.9 g/cm³ (X-ray density)."], "structure": {"cell": {"a": 7.262, "b": 9.113, "c": 11.342, "alpha": 75.89, "beta": 77.15, "gamma": 70.77}, "sites": [["Li", "1a", 0, 0, 0], ["Li", "1f", 0.5, 0, 0.5], ["Li", "2i", 0.0149, 0.3498, 0.6889], ["Li", "2i", 0.4704, 0.321, 0.1785], ["Ge", "2i", 0.039, 0.0398, 0.2928], ["Ge", "2i", 0.0487, 0.742, 0.5975], ["Ge", "2i", 0.066, 0.6105, 0.95], ["Te", "2i", 0.2435, 0.3332, 0.4273], ["Te", "2i", 0.2499, 0.1501, 0.092], ["Te", "2i", 0.2556, 0.0126, 0.7531], ["Te", "2i", 0.2656, 0.6668, 0.0811], ["Te", "2i", 0.2742, 0.5199, 0.7431], ["Te", "2i", 0.3003, 0.8018, 0.4005]], "relaxed_in": "r²SCAN+rVV10", "before_relaxation": {"source": "a calculated one from the Materials Project", "space_group": "P-1", "cell": {"a": 7.343, "b": 9.25, "c": 11.48, "alpha": 75.69, "beta": 77.1, "gamma": 70.62}, "sites": [["Li", "1a", 0, 0, 0], ["Li", "1f", 0.5, 0, 0.5], ["Li", "2i", 0.0088, 0.3468, 0.6898], ["Li", "2i", 0.4732, 0.3202, 0.1787], ["Ge", "2i", 0.038, 0.0398, 0.2934], ["Ge", "2i", 0.0474, 0.7416, 0.5971], ["Ge", "2i", 0.0664, 0.6107, 0.9498], ["Te", "2i", 0.2451, 0.3332, 0.4276], ["Te", "2i", 0.2494, 0.1497, 0.0928], ["Te", "2i", 0.2567, 0.0124, 0.7528], ["Te", "2i", 0.2668, 0.6673, 0.0801], ["Te", "2i", 0.2743, 0.5203, 0.7428], ["Te", "2i", 0.3006, 0.7992, 0.3994]]}}, "notes_on_the_results": {"notes": ["With a gap as narrow as this crystal's, r²SCAN+rVV10 can put the wrong valley lowest, as it does in Ge.", "Through its 6 Te, each Li shares edges with 4 Li and 0 to 4 Ge, and corners with 6 Li (Li–Te–Li 167 to 178°) and 0 to 8 Ge. Through its 3 Te, each Ge shares edges with 2 Li, and corners with 4 Li and 2 Ge (Ge–Te–Ge 88 to 95°).", "The relaxed crystal is itself among the listed phases, one from the Materials Project, and the Materials Project or the COD lists a sample in its space group.", "No moments survive from a start with parallel spins.", "The band gap is indirect, from Γ to the zone-boundary point k = (0.5, 0.5, 0). The least direct gap lies at a point near k = (0.03, 0.46, 0.44). Here k is in the reciprocal axes of the conventional cell."]}, "run_times": {"relaxation_and_ground_state": ["The learned potential PET-MAD, first guess at the structure, which DFT may not use (24 atoms): 13 s on 4 vCPUs (AMD EPYC).", "r²SCAN+rVV10 single point, 2 runs (24 atoms): 17 s (18 k-points, spin-polarised) and 19 s (60 k-points) on 16 vCPUs (AMD EPYC).", "r²SCAN+rVV10 single point (24 atoms, 18 k-points): 25 s on 4 vCPUs (Intel Xeon 6975P-C).", "r²SCAN+rVV10 relaxation (24 atoms, 36 k-points, 6 steps): 27 s on 16 vCPUs (AMD EPYC).", "r²SCAN+rVV10 single point with band energies (24 atoms, 48 k-points, bands at 129 k-points): 4 s on one H100 GPU.", "r²SCAN+rVV10 single point with band energies, 2 runs (24 atoms, 48 k-points): 14 s (bands at 15 k-points) and 43 s (bands at 51 k-points) on 16 vCPUs.", "r²SCAN+rVV10+SOC single point with band energies (24 atoms, 18 k-points, bands at 14 k-points): 55 s on 16 vCPUs (AMD EPYC).", "Together these used 49 vCPU-minutes and 4 s of an H100."]}}